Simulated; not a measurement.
{"formula": "LaPtZnGa2", "space_group": "Imm2", "property": "relaxed structure and formation energy", "method": {"name": "r²SCAN", "program": "dft", "known_error": "On alloys and other crystals with few anions or none in our tests, it missed measured formation enthalpies by 0.05 eV per atom and volumes by 1.5% on average. Its competing phases and elements may have used any of our builds. Put on one zero, their energies agreed within 0.13 meV per atom in nine of ten, but about one magnetic run in fifty ended in another state."}, "notes": ["A learned potential took the relaxation's first steps, and DFT finished it. No distortion of lower symmetry was looked for, except any that an order of spins or orbitals brings, so the crystal may be unstable against one.", "The values with spin–orbit coupling rest on a further run, with no atom moved. All the others leave it out.", "The hull is built from a list of measured and predicted phases of these elements, in the same method. Most of those were relaxed by a learned potential and then loosely by DFT, which in a few left the potential's cell as it was.", "In our tests the cohesive energies of 22 transition metals missed by 0.4 eV per atom on average, and a compound carries its elements' errors in proportion.", "The states at the Fermi level are averaged over about 0.1 eV.", "A label such as Ga1 counts that element's sites, in the structure's order.", "The formation energy is relative to double hcp La, fcc Pt, hcp Zn and α-Ga.", "Our list of phases has no other structure of this formula, so none was compared."], "values": {"formation_energy_eV_per_atom": -0.825, "energy_above_hull_meV_per_atom": 25, "cohesive_energy_eV_per_atom": 4.18, "band_gap_eV": 0.0, "states_at_fermi_level_per_eV_per_atom": 0.44, "unenhanced_sommerfeld_coefficient_mJ_per_K2_per_mol_of_atoms": 1.03, "density_g_per_cm3": 9.05, "volume_Å3_per_atom": 19.78, "magnetic_order": "none", "formation_energy_with_spin_orbit_eV_per_atom": -0.818, "band_gap_with_spin_orbit_eV": 0.0, "states_at_fermi_level_with_spin_orbit_per_eV_per_atom": 0.44, "dimensions_of_bonding": 3, "is_polar": true, "nearest_neighbours_Å": {"Pt–Ga": 2.48, "Pt–Zn": 2.56, "La–Ga": 3.26}, "neighbours": {"La": "8 Ga (4 at 3.26, 2 at 3.42 and 2 at 3.43 Å), 4 Pt at 3.32 Å and 4 Zn (2 at 3.38 and 2 at 3.48 Å)", "Pt": "3 Ga (1 at 2.48 and 2 at 2.54 Å), 2 Zn at 2.56 Å and 4 La at 3.32 Å", "Zn": "2 Pt at 2.56 Å, 6 Ga (2 at 2.60 and 4 at 3.05 Å) and 4 La (2 at 3.38 and 2 at 3.48 Å) [distorted cuboctahedron]", "Ga1": "1 Pt at 2.48 Å, 2 Zn at 2.60 Å, 2 Ga at 2.63 Å and 4 La at 3.26 Å", "Ga2": "2 Pt at 2.54 Å, 2 Ga at 2.63 Å, 4 Zn at 3.05 Å and 4 La (2 at 3.42 and 2 at 3.43 Å) [distorted cuboctahedron]"}, "lowest_mixture_of_other_formulas": [{"formula": "La2Pt3Ga5", "space_group": "Ibam", "share_of_atoms": 0.4, "formation_energy_eV_per_atom": -1.019, "structure_is_from": "Alexandria"}, {"formula": "LaZn2Ga2", "space_group": "I4/mmm", "share_of_atoms": 0.3, "formation_energy_eV_per_atom": -0.59, "structure_is_from": "Alexandria"}, {"formula": "LaPtGa2", "space_group": "Cmcm", "share_of_atoms": 0.16, "formation_energy_eV_per_atom": -1.013, "structure_is_by_analogy": true}, {"formula": "LaPt2Zn4", "space_group": "P4_2/mnm", "share_of_atoms": 0.14, "formation_energy_eV_per_atom": -0.74, "structure_is_from": "Alexandria"}], "energy_above_that_mixture_meV_per_atom": 25}, "structure": {"cell": {"a": 4.316, "b": 4.295, "c": 10.668}, "sites": [["La", "2a", 0, 0, 0], ["Pt", "2a", 0, 0, 0.3759], ["Zn", "2b", 0, 0.5, 0.2444], ["Ga", "2a", 0, 0, 0.608], ["Ga", "2b", 0, 0.5, 0.7503]], "relaxed_in": "r²SCAN", "before_relaxation": {"source": "a calculated one from the Alexandria database", "space_group": "Imm2", "cell": {"a": 4.326, "b": 4.341, "c": 10.751}, "sites": [["La", "2a", 0, 0, 0], ["Pt", "2a", 0, 0, 0.3768], ["Zn", "2b", 0, 0.5, 0.2453], ["Ga", "2a", 0, 0, 0.6079], ["Ga", "2b", 0, 0.5, 0.7497]]}}, "notes_on_the_results": {"notes": ["No lower state came from starting with parallel or opposed spins."]}, "run_times": {"relaxation_and_ground_state": ["The learned potential PET-MAD, first guess at the structure, which DFT may not use (5 atoms): 11 s on 4 vCPUs (Intel Xeon).", "r²SCAN single point, 9 runs: from 10 s (5 atoms, 320 k-points, light settings) to 26 s (10 atoms, 160 k-points, spin-polarised, light settings) on 4 vCPUs (AMD EPYC), summing to 2.4 min.", "r²SCAN single point, 3 runs (10 atoms, spin-polarised, light settings): from 15 s to 17 s (both of those: 256 k-points) on 16 vCPUs (AMD EPYC), summing to 49 s.", "r²SCAN relaxation (5 atoms, 432 k-points, 7 steps): 27 s on 4 vCPUs (AMD EPYC).", "r²SCAN single point with band energies (5 atoms, 480 k-points, bands at 348 k-points): 27 s on 4 vCPUs (AMD EPYC).", "r²SCAN single point with density of states (5 atoms, 243 k-points, 1,944-point k-mesh for the density of states): 16 s on 4 vCPUs (AMD EPYC).", "r²SCAN+SOC single point with density of states (5 atoms, 243 k-points, 1,944-point k-mesh for the density of states): 27 s on 16 vCPUs (AMD EPYC).", "Together these used 35 vCPU-minutes."]}}